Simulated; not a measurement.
{"formula": "Rb2LiRhCl6", "space_group": "P-3m1", "property": "effective masses", "method": {"name": "r²SCAN+rVV10 without spin–orbit coupling or phonons, as the bare bands' conductivity masses, averaged over each edge's carriers at 300 K", "program": "The DFT code and BoltzTraP2 26.3.1"}, "notes": ["A carrier's mass is the harmonic mean over directions.", "The distance to the next band is the least at one k-point, among the states within 0.1 eV of the edge.", "The remaining notes are on the crystal's structure and ground state.", "In our tests on compounds of Rh, Ir, Pd, Pt or Au with oxygen or a halogen, the gap in r²SCAN+rVV10 was typically 30 to 50% narrower than HSE06's, which may itself be too wide."], "caution": "Some of these results are doubtful; see the notes after them.", "structure": {"cell": {"a": 6.888, "c": 5.928}, "sites": [["Rb", "2d", "1/3", "2/3", 0.2634], ["Li", "1a", 0, 0, 0], ["Rh", "1b", 0, 0, 0.5], ["Cl", "6i", 0.1606, 0.8394, 0.7311]], "relaxed_in": "r²SCAN+rVV10", "starting_structure": "a calculated one from the Materials Project"}, "values": {"electron_mass_mₑ": 1.7, "electron_masses_by_direction_mₑ": {"in the ab plane": 1.2, "along c": 13}, "electron_density_of_states_mass_mₑ": 4.6, "effective_density_of_conduction_states_at_300_K_per_cm3": 2.5e+20, "conduction_bottom_at": "L", "distance_to_the_next_conduction_band_eV": 0.32, "hole_mass_mₑ": 3.8, "hole_masses_by_direction_mₑ": {"in the ab plane": 4.8, "along c": 2.7}, "hole_density_of_states_mass_mₑ": 7.5, "effective_density_of_valence_states_at_300_K_per_cm3": 5.1e+20, "valence_top_at": "M", "distance_to_the_next_valence_band_eV": 0.0}, "ground_state": {"method": "r²SCAN+rVV10", "program": "dft", "energy_above_hull_meV_per_atom": 0, "magnetic_order": "none"}, "notes_on_the_results": {"notes": ["The gap of these bands, 1.97 eV, is well under HSE06's with spin–orbit coupling, 3.31, but HSE06 can overstate the gaps of such compounds, so either may be the nearer."], "on_the_method": {"known_error": "We have no test on bands as narrow as its holes', whose masses depend strongly on the functional, and whose real carriers often hop as small polarons."}}, "run_times": {"this_property": ["r²SCAN+rVV10 single point with band energies (10 atoms, 48 k-points, bands at 37 k-points): 10 s on 4 vCPUs (AMD EPYC).", "r²SCAN+rVV10 single point with band energies, 4 runs (10 atoms, 48 k-points): from 8 s (bands at 195 k-points) to 15 s (bands at 320 k-points) on 16 vCPUs (AMD EPYC), summing to 43 s.", "BoltzTraP2, band interpolation and Boltzmann transport (10 atoms, 5 bands, 453 irreducible k-points): 7 s on 4 vCPUs (AMD EPYC).", "Together these used 13 vCPU-minutes."]}}